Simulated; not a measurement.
{"formula": "PrHo3S6", "space_group": "P2_1/m", "property": "point defect", "of": {"defect": "Pr on Ho's site", "site": ["Ho", "2e", 0.6797, 0.25, 0.0019]}, "method": {"name": "DD-RSH-CAM supercell at one k-point, with the atoms held where r²SCAN left them after a search in PBEsol, and corrected for its size, with the 4f electrons of Pr held in the core, as many as Pr³⁺ has", "program": "VASP 6.6.1, with our DFT code for the band gap and the permittivities, and pydefect 0.10.1 for the correction", "known_error": "This sort of defect wasn't checked systematically, but donors' levels deeper than 0.1 eV were 0.4 eV from measured ones on average, and anion vacancies' 0.2 eV; any level at which the 4f shell of Pr gains or loses an electron is missing, and so is any charge that needs one."}, "notes": ["An electron that might trap itself beside it wasn't sought. This Pr has no valence electron left to give once the defect's charge is 0, so at +2 the further holes are on the host's atoms. Only the nearest neighbours are listed, so longer bonds may be left out.", "The remaining notes are on the crystal's structure and ground state.", "Pr and Ho are calculated as trivalent, with their 4f electrons held in the core, so those moments and levels are left out. Their PAW files are pslibrary's, regenerated with an added f projector that was set by agreement with VASP.", "The gap in r²SCAN is typically 20 to 30% too narrow, by our tests."], "caution": "Some of these results are doubtful; see the notes after them.", "values": {"host_band_gap_eV": 2.09, "stable_charges": null, "transition_levels": [{"charges": "+2/0", "above_valence_band_eV": null, "below_conduction_band_eV": null}]}, "structure": {"cell": {"a": 11.043, "b": 3.979, "c": 11.321, "beta": 108.8}, "sites": [["Pr", "2e", 0.0497, 0.25, 0.1954], ["Ho", "2e", 0.1615, 0.25, 0.5871], ["Ho", "2e", 0.4421, 0.25, 0.3328], ["Ho", "2e", 0.6797, 0.25, 0.0019], ["S", "2e", 0.1195, 0.25, 0.9635], ["S", "2e", 0.3943, 0.25, 0.558], ["S", "2e", 0.4778, 0.25, 0.1115], ["S", "2e", 0.7332, 0.25, 0.7715], ["S", "2e", 0.8024, 0.25, 0.2514], ["S", "2e", 0.918, 0.25, 0.5928]], "relaxed_in": "r²SCAN", "starting_structure": "a calculated one from the Materials Project"}, "ground_state": {"method": "r²SCAN", "program": "our DFT code", "energy_above_hull_meV_per_atom": 0, "magnetic_order_without_4f_moments": "none"}, "notes_on_the_results": {"notes": ["Charges from +2 to −2 were calculated, in a supercell of 60 atoms whose images lie 11.0 Å apart. There, at one mean-value k-point, away from Γ, VASP relaxed 18 defect structures with PBEsol, and then, with r²SCAN, the best at each charge that the defect held. A relaxation stops, often at its first step in the second functional, once it is predicted to gain under 4 meV more in the first or 8 meV in the second, and that gain is counted. One that runs out of steps may have up to 50 meV left. The size correction (after Kumagai and Oba) uses a static permittivity of 14.3 to 17.0 by axis. Of three sites it is on the one that is lowest at a charge of 0, by 0.22 and 0.31 eV in PBEsol. Its other charges were started only there, and on another site its levels may differ.", "VASP then ran DD-RSH-CAM on two of the defect's structures and on the perfect cell, with the atoms held. Those are the states that were stable in r²SCAN or might become so, and the hybrid hasn't tested any other charge. The valence-band top is the perfect cell's highest level, moved by r²SCAN's step from its k-point to the true top, and the gap of 2.1 eV is DD-RSH-CAM's by our DFT code. The 4f electrons of Pr and Ho are held in the core, so any band edge, level or trapping that they would bring is left out. DD-RSH-CAM's share of exact exchange falls from 100% at short range to 16% at long range, which is the inverse of the crystal's electronic permittivity, and is half way between at 0.4 Å.", "As the Fermi level rises through the gap, the defect's charge seems to go from +2 to 0. (+2/0) isn't settled: at a charge of +1, its electron might trap itself in so polar a crystal, and no distortion that would trap it was calculated. Whatever that state's energy, the charges +2 and 0 cross 0.11 eV above the valence-band top and 1.98 eV below the conduction-band bottom. The charge of 0 may not be stable at all, since the state at a charge of +1 may lie lower. No negative state was found to be stable in the gap.", "Counting from the valence-band top, the study from r²SCAN's energies, in HSE06's gap of 1.8 eV, has no level in the gap.", "At a charge of 0, it has 7 S at 2.79 to 2.99 Å, where Ho had 7 S at 2.68 to 2.91 Å. At a charge of +2, it has 7 S at 2.68 to 3.09 Å, where Ho had 7 S at 2.68 to 2.91 Å, and lies 0.4 Å off the site, and 2 S atoms have moved 0.7 to 0.8 Å off their sites, and two S have formed a bond of 2.15 Å."]}, "run_times": {"this_property": ["Our DFT code, r²SCAN DFPT permittivity and Born charges with their ground state (20 atoms, 48 k-points, 336-point k-mesh for the field's response in a reduced basis): 8.5 min on 16 vCPUs (AMD EPYC).", "Our DFT code, RPA@r²SCAN dielectric matrix at one q-point with its ground state (20 atoms, 2 k-points, 1,964 empty bands, 150 eV screening cutoff): 3.3 min on 16 vCPUs (Intel Xeon).", "Our DFT code, DD-RSH-CAM single point (20 atoms, 36 k-points): 17 min on 32 vCPUs (Intel Xeon).", "Our DFT code, r²SCAN single point (20 atoms, 20 k-points): 22 s on 4 vCPUs (Intel Xeon).", "Our DFT code, HSE06 single point (20 atoms, 36 k-points): 8.8 min on 32 vCPUs (Intel Xeon).", "Our DFT code, r²SCAN single point with band energies (20 atoms, 48 k-points, bands at 4 k-points): 11 s on 16 vCPUs (Intel Xeon).", "Our DFT code, r²SCAN DFPT Γ-point phonons, permittivity and Born charges with their ground state (20 atoms, 48 k-points, 336-point k-mesh for the field's response in a reduced basis): 14 min on 16 vCPUs (AMD EPYC).", "pydefect, finite-size charge corrections, 20 runs: 1 to 4 s each on 4 vCPUs (AMD EPYC), summing to 54 s.", "Its runs, timed or not, include those on the perfect crystal, and the semilocal search for the defect's structures."]}}